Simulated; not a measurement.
{"formula": "RbSr2IrO5", "space_group": "Immm", "property": "refractive index and optical absorption", "method": {"name": "r²SCAN by independent particles, moved to HSE06's gap, without excitons, local fields, phonons or spin–orbit coupling", "program": "The DFT code (and the DFT code for the ground state's spin–orbit coupling)", "known_error": "We have no test on magnets, and in our tests on 54 other crystals with direct gaps over 1.2 eV, it missed the refractive index measured below the gap by 3% on average."}, "notes": ["Spin–orbit coupling, which is left out, may change the gap and this spectrum.", "The onsets share the error of HSE06's gap. In our one test on a magnet of a 4d or 5d metal HSE06's gap was about 2 eV wider than the measured one, and in 44 magnetic insulators of 3d metals it missed by 0.7 eV on average.", "The remaining notes are on the crystal's structure and ground state.", "The magnetic orders were compared without spin–orbit coupling, which is strong on Ir, and can change which is lowest.", "r²SCAN can choose the wrong magnetic order, or give one to a crystal that really has none."], "caution": "Some of these results are doubtful; see the notes after them.", "structure": {"cell": {"a": 3.915, "b": 6.22, "c": 11.387}, "sites": [["Rb", "2a", 0, 0, 0], ["Sr", "4j", 0.5, 0, 0.2791], ["Ir", "2c", 0.5, 0.5, 0], ["O", "2d", 0.5, 0, 0.5], ["O", "8l", 0, 0.2156, 0.3709]], "relaxed_in": "r²SCAN", "starting_structure": "a calculated one from the Alexandria database"}, "values": {"refractive_index_at_long_wavelengths": 2.76, "electronic_permittivity": 8.2, "refractive_index_at_589_nm": 1.78, "refractive_index_at_589_nm_by_polarisation": {"along a": 0.45, "along b": 2.62, "along c": 2.27}, "birefringence_at_long_wavelengths": 1.64, "birefringence_at_589_nm": 2.186, "abbe_number": null, "onset_of_direct_absorption_at_1_per_μm_eV": 1.37, "onset_above_band_gap_eV": 0.01, "onset_of_direct_absorption_at_10_per_μm_eV": 1.42, "direct_absorption_at_589_nm_per_μm": 25, "efficiency_of_an_ideal_solar_cell_0.5_μm_thick_by_direct_absorption_percent": 33.3}, "ground_state": {"method": "r²SCAN", "program": "The DFT code, and the DFT code for spin–orbit coupling, in r²SCAN's locally collinear form", "energy_above_hull_meV_per_atom": 13, "magnetic_order": "antiferromagnetic"}, "notes_on_the_results": {"notes": ["Every transition is moved up by 0.99 eV, which makes the least direct gap 1.37 eV, as in HSE06. That is also its band gap, to within 0.02 eV.", "The transition across r²SCAN's least direct gap is forbidden or nearly so: its Kane energy 2|p|²/m is under 0.01 eV. No transition at that point up to 3.0 eV higher has a mean Kane energy of 1 eV. But absorption is strong just above that gap, so the transition across the least direct gap doesn't describe the edge.", "The polarisations' onsets lie close together: their spread, from where one reaches 1 per μm to where all do, is 0.03 eV.", "Up to 8 eV, the mean ε₂, smoothed by 0.1 eV, has peaks of 25 at 1.5 eV, 3.8 at 3.5 eV, 2.8 at 4.3 eV and 6.0 at 7.2 eV.", "Light of 589 nm lies above the direct gap, so the index there is the real part of a complex one, which we haven't tested and which can change fast with the wavelength. The mean index doesn't rise from 656 nm to 486, where it is 2.12 and 1.55, so it has no Abbe number.", "The mean indices, the absorption, its onsets and the efficiency are from n and k averaged over the three principal polarisations, whose permittivities are the eigenvalues of the complex tensor. The electronic permittivity is the mean of those eigenvalues in the static limit, and so needn't be the mean index squared. At 589 nm the three polarisations have indices of 0.45, 2.27 and 2.63, and coefficients 4πk/λ of 69, 2.3 and 2.8 per μm. Where the polarisations differ much, a real film or powder can be far from their mean, depending on its grains' size and orientation. For the first polarisation, ε₁ is negative, and a flat face would reflect 86% of the light, so the coefficient says how fast light dies away inside the crystal, and not how much of a beam is absorbed. Strong transitions at lower photon energies push at least one polarisation's ε₁ near or below zero there. Local fields and those transitions' lifetimes would move and weaken that resonance, so the values at this wavelength are only rough.", "Sunlight (AM1.5G) offers 34.4 mA/cm² above the band gap of 1.36 eV, of which a film 500 nm thick on a mirror, with no reflection at its front, absorbs 34.0. With only the radiative loss of a perfect absorber with that gap, a film's efficiency would be 33.3%. That is as uncertain as the absorption near the edge.", "The shift exceeds the gap that it corrects, so the strength of the absorption near the edge is uncertain. Where that absorption is strong, the index is uncertain too, even at long wavelengths. In a magnet one shift for all transitions is crude, and those within an ion's own shell, which colour many such crystals, are missing. Its magnetic order, with its orbitals, has less symmetry than the given structure, and so adds to any difference between polarisations. Domains, or warmth, would average that part out. If p, d or f levels of Ir form a band edge, spin–orbit coupling mixes them, which can brighten a weak or forbidden transition, though not one that parity forbids.", "The order of its spins splits polarisations that the given structure makes alike, so the spread of the onsets is unsure, and the birefringence may owe something to that order.", "HSE06 can hold up moments and open a false gap in a compound of a 4d or 5d metal that is really a metal, as many ruthenates and molybdates are.", "The remaining notes are on the crystal's structure and ground state.", "In its magnetic order, a distortion shifts atoms by up to 0.02 Å, which is averaged out in the structure that is given.", "Without a U, the gap in r²SCAN of a compound with moments on an open d shell can be several times too narrow.", "By the formula's charges, its Ir has four 5d electrons, and in an octahedron spin–orbit coupling usually leaves such an ion with no moment (J = 0). So the real crystal may well have no moments on Ir, and no order of them. In our tests K₂OsBr₆ and Ba₂YIrO₆ kept their moments even with the coupling, though both are really non-magnetic (Warzanowski et al., doi:10.1103/PhysRevB.108.125120, 2023; and Hammerath et al., arXiv:1707.06027, 2017).", "The two runs' gaps are 0.30 eV with the coupling and 0.36 eV without it. The gap with the coupling is given as it stands, so its difference from the ground state's own gap includes the change of PAW data.", "With spin–orbit coupling, Ir's spin density can point many ways within each atom, and r²SCAN has no unique form for that. The run with it takes the locally collinear form, which follows the spin's direction at each point. The gap and Ir's spin can depend strongly on that choice, and on the code. The projected form, which is the DFT code's default and takes only the spin along one axis, tends to give narrower gaps, and the multicollinear form wider ones. None is known to be the most accurate."]}, "run_times": {"this_property": ["HSE06 single point with band energies, 2 runs (36 atoms, 18 k-points, bands at 11 k-points, spin-polarised): 59 s to 1.8 min each on 32 vCPUs (AMD EPYC).", "PBEsol+U single point, 5 runs (36 atoms, 8 k-points, spin-polarised): 14 to 22 s each on 4 vCPUs (AMD EPYC), summing to 82 s.", "PBEsol+U search for the lowest filling of the orbitals (36 atoms, 8 k-points, spin-polarised, light settings): 4.8 min on 4 vCPUs (AMD EPYC).", "r²SCAN single point with independent-particle optics (36 atoms, 80 k-points, 40-point k-mesh for the optics, 327 bands, k·p interpolation between the k-points, spin-polarised): 2.1 min on 16 vCPUs (AMD EPYC).", "r²SCAN single point with independent-particle optics (36 atoms, 80 k-points, 1 k-point for the optics, 102 empty bands, spin-polarised): 78 s on 16 vCPUs (AMD EPYC).", "Together these used 2.8 vCPU-hours."]}}